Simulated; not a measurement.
{"formula": "Ba2Sr2Pd3", "space_group": "C2/m", "property": "relaxed structure and formation energy", "method": {"name": "r²SCAN", "program": "dft", "known_error": "On alloys and other crystals with few anions or none in our tests, it missed measured formation enthalpies by 0.05 eV per atom and volumes by 1.5% on average. Its competing phases and elements may have used any of our builds. Put on one zero, their energies agreed within 0.13 meV per atom in nine of ten, but about one magnetic run in fifty ended in another state."}, "notes": ["A learned potential took the relaxation's first steps, and DFT finished it. No distortion of lower symmetry was looked for, except any that an order of spins or orbitals brings, so the crystal may be unstable against one.", "The hull is built from a list of measured and predicted phases of these elements, in the same method. Most of those were relaxed by a learned potential and then loosely by DFT, which in a few left the potential's cell as it was.", "In our tests the cohesive energies of 22 transition metals missed by 0.4 eV per atom on average, and a compound carries its elements' errors in proportion.", "The states at the Fermi level are averaged over about 0.1 eV.", "A label such as Pd1 counts that element's sites, in the structure's order.", "The formation energy is relative to bcc Ba, fcc Sr (ferromagnetic in r²SCAN, unlike the real metal; the moments lower that metal by about 8 meV per Sr atom) and fcc Pd (ferromagnetic in r²SCAN, unlike the real metal; the moments lower that metal by about 10 meV per Pd atom).", "Our list of phases has no other structure of this formula, so none was compared."], "caution": "Some of these results are doubtful; see the notes after them.", "structure": {"cell": {"a": 15.762, "b": 4.739, "c": 6.302, "beta": 95.85}, "sites": [["Ba", "4i", 0.3603, 0, 0.8842], ["Sr", "4i", 0.1124, 0, 0.6128], ["Pd", "2a", 0, 0, 0], ["Pd", "4i", 0.2666, 0, 0.3638]], "relaxed_in": "r²SCAN", "before_relaxation": {"source": "a calculated one from the Alexandria database", "space_group": "C2/m", "cell": {"a": 15.794, "b": 4.669, "c": 6.588, "beta": 92.73}, "sites": [["Ba", "4i", 0.3588, 0, 0.8746], ["Sr", "4i", 0.1107, 0, 0.6276], ["Pd", "2a", 0, 0, 0], ["Pd", "4i", 0.2655, 0, 0.3639]]}}, "values": {"formation_energy_eV_per_atom": -0.469, "energy_above_hull_meV_per_atom": 78, "cohesive_energy_eV_per_atom": 3.32, "band_gap_eV": 0.0, "states_at_fermi_level_per_eV_per_atom": 0.34, "unenhanced_sommerfeld_coefficient_mJ_per_K2_per_mol_of_atoms": 0.81, "density_g_per_cm3": 5.46, "volume_Å3_per_atom": 33.45, "magnetic_order": "ferromagnetic", "kind_of_order_is_decided_in_this_method": false, "net_moment_μB_per_formula_unit": 0.27, "dimensions_of_bonding": 3, "is_polar": false, "nearest_neighbours_Å": {"Pd–Pd": 3.0, "Sr–Pd": 3.02, "Ba–Pd": 3.27}, "neighbours": {"Ba": "6 Pd at 3.27 to 3.50 Å and 5 Sr (2 at 3.95, 2 at 3.99 and 1 at 4.10 Å)", "Sr": "5 Pd (4 at 3.02 to 3.16 and 1 at 4.08 Å), 1 Sr at 3.68 Å and 5 Ba (2 at 3.95, 2 at 3.99 and 1 at 4.10 Å)", "Pd1": "4 Sr (2 at 3.16 and 2 at 4.08 Å) and 4 Ba at 3.27 Å", "Pd2": "2 Pd at 3.00 Å, 3 Sr (1 at 3.02 and 2 at 3.04 Å) and 4 Ba (2 at 3.38, 1 at 3.46 and 1 at 3.50 Å)"}, "lowest_mixture_of_other_formulas": [{"formula": "Ba2Sr3Pd4", "space_group": "P2_1/c", "share_of_atoms": 0.857, "formation_energy_eV_per_atom": -0.562, "structure_is_from": "Alexandria"}, {"formula": "Ba2Pd", "space_group": "R3m", "share_of_atoms": 0.143, "formation_energy_eV_per_atom": -0.452, "structure_is_from": "OQMD"}], "energy_above_that_mixture_meV_per_atom": 78}, "notes_on_the_results": {"notes": ["The magnetic order is undecided, since no order with opposed spins was tried. DFT often gives a metal weak moments that the real one lacks, so this one's may not be real."]}, "run_times": {"relaxation_and_ground_state": ["The learned potential PET-MAD, first guess at the structure, which DFT may not use (7 atoms): 15 s on 4 vCPUs (AMD EPYC).", "r²SCAN single point, 4 runs (7 atoms): from 12 s (144 k-points, light settings) to 20 s (144 k-points, spin-polarised, light settings) on 4 vCPUs (AMD EPYC), summing to 64 s.", "r²SCAN single point, 2 runs (7 atoms, 392 k-points): 9 s and 21 s (spin-polarised) on 16 vCPUs (AMD EPYC).", "r²SCAN relaxation (7 atoms, 192 k-points, 9 steps): 19 s on 16 vCPUs (AMD EPYC).", "r²SCAN single point with band energies (7 atoms, 392 k-points, bands at 316 k-points, spin-polarised): 26 s on 16 vCPUs (AMD EPYC).", "Together these used 25 vCPU-minutes."]}}